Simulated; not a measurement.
{"formula": "CuCr2Se4", "space_group": "Fd-3m", "property": "surface energy and work function", "of": {"face": "(1 1 0)", "terminations": ["half a plane of Se, with Cr at 0.10 Å beneath it as cut", "half a plane of Se, with CuCrSe2 at 1.73 Å beneath it as cut"]}, "method": {"name": "r²SCAN on a slab", "program": "dft", "known_error": "In our r²SCAN tests on four faces of Fe and Ni, work functions were 0.25 to 1.0 eV too low, and Fe's mean surface energy matched measurement; other magnets' are untested."}, "notes": ["The slab was started in the crystal's magnetic order, and no other was tried at the face.", "The surface stress is rough: in our test on one face of a metal, it went from 0.8 to 1.9 N/m with the mesh and the thickness.", "The moments are sizes, for each element's outermost atoms, however deep those lie. Each is within a sphere whose radius is about 0.4 of its atom's shortest bond, so a change in that bond at the face changes the value by that alone.", "The cut leaves half of one plane on each side, and a face that ends in a whole plane can have very different values.", "The cut breaks 9.2 Cr–Se (2.52 Å) and 3.9 Cu–Se (2.37 Å) bonds per nm², for the two new faces together.", "The slab's two sides differ, so its energy and stress are their means, and any pair of numbers is in the order of the terminations.", "The slab is bare and stoichiometric. A learned potential (PET-OMat) chose its cut and starting positions, from which r²SCAN relaxed it, with its middle held. A reconstruction may have been missed, and no other thickness was tried.", "The remaining notes are on the crystal's structure and ground state.", "Without a U, r²SCAN can turn an insulating sulfide or selenide with moments into a metal, as r²SCAN did GaV₄S₈ in our tests, though most such metals had no gap in HSE06 either.", "r²SCAN can give a metal moments that are too large, or that the real one lacks, and can choose the wrong order."], "structure": {"origin_choice": 2, "cell": {"a": 10.375}, "sites": [["Cu", "8a", 0.125, 0.125, 0.125], ["Cr", "16d", 0.5, 0.5, 0.5], ["Se", "32e", 0.2571, 0.2571, 0.2571]], "relaxed_in": "r²SCAN", "starting_structure": "a measured one from the Crystallography Open Database", "slab": {"atoms": 84, "thickness_A": 11.0, "surface_cell": {"a": 10.37, "b": 14.67, "gamma": 90.0}}}, "values": {"mean_surface_energy_J_per_m2": 0.87, "work_function_eV": [4.79, 5.69], "mean_tensile_surface_stress_averaged_over_directions_N_per_m": -0.1, "outer_atoms_move_out_from_slab_middle_A": [{"Se": 0.17}, {"Se": -0.09}], "moment_within_spheres_of_topmost_atoms_μB": [{"Cr": 3.03}, {"Cr": 2.69}], "their_moment_within_spheres_in_the_crystal_μB": [{"Cr": 2.86}, {"Cr": 2.86}]}, "ground_state": {"method": "r²SCAN", "program": "dft", "energy_above_hull_meV_per_atom": 0, "magnetic_order": "ferromagnetic"}, "notes_on_the_results": {"notes": ["Relaxing forms new Se–Se bonds of 2.44 Å.", "Another cut of this face gives 0.85 J/m², as the mean of its two sides."]}, "run_times": {"this_property": ["The learned potential PET-OMat, first guess at the structure, which DFT may not use (14 atoms): 11 s on 4 vCPUs (AMD EPYC).", "The learned potential PET-OMat, screening and relaxations of candidate slabs, 3 runs (at most 96 atoms): from 1.9 min (1 face) to 3.7 min (7 faces) on 16 vCPUs (AMD EPYC), summing to 7.5 min.", "r²SCAN relaxation in a fixed cell (28 atoms, 25 k-points, spin-polarised, cell with vacuum, 4 steps): 1.8 min on 4 vCPUs (AMD EPYC 9R45).", "r²SCAN relaxation in a fixed cell, 4 runs (spin-polarised, cell with vacuum): from 72 s (28 atoms, 25 k-points, 5 steps) to 15 min (84 atoms, 12 k-points, 5 steps) on 16 vCPUs, summing to 20 min.", "r²SCAN single point, 2 runs (spin-polarised, cell with vacuum): 6 s (28 atoms, 64 k-points) and 8 s (56 atoms, 40 k-points) on one H100 GPU.", "r²SCAN single point, 8 runs (spin-polarised): from 69 s (14 atoms, 832 k-points) to 17 min (84 atoms, 24 k-points, cell with vacuum) on 16 vCPUs, summing to 31 min.", "Together these used 16 vCPU-hours and 15 s of an H100.", "These runs were for 5 cuts of its faces together."]}}